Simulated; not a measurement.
{"material": "amorphous SiO₂/largely crystalline HfO₂ with an oxide layer of Sm", "family": "dipole layers between amorphous silica and largely crystalline hafnia", "design": {"dopant": "Sm", "codopant": null, "share": 50}, "added_cations_1e14_per_cm2": {"Sm": 7.26}, "method": "Learned potentials made this structure. NEP89 quenched the two films, and PET-MAD relaxed them, and then, with every mass set to 25 u, melted the middle of the stack at 5000 K, held it at 3200 K for 4.5 ps, cooled it to 1400 K in 9 ps and then to 100 K, and relaxed it. r²SCAN in our DFT code at 500 eV (PAW, Γ point, dipole correction) then relaxed it for up to 12 steps, towards 0.12 eV/Å. Atoms tagged 0 stayed where the potentials put them, and those tagged 2 moved as one body. The undoped stacks' and crystalline oxides' values were calculated beforehand in our DFT code, with the same PAW files. A threshold shift is the vacuum step of a blank, which is the same stack with a layer of HfO₂, less this stack's. The learned potential is poor for open 4f shells, so it melted Y in place of Sm, and only the DFT relaxation tells the two apart. There Sm is trivalent, with its 4f electrons held in the core, so their levels are left out of the gap.", "check_against_measurements": "This method missed its check: for six elements, differences between mean shifts were 0.32 V off, where 0.25 was allowed and predicting no change gives 0.44. That supports a large change's direction, and not its size. The other quantities are unchecked. No measured shift was compared for Sm.", "limits": "There is no silicon channel, gate metal or fixed charge, and the layer was put at the interface by hand. The potentials have no explicit long-range electrostatics. PET-MAD's energies favour large dipoles more than r²SCAN's do, so it probably exaggerates differences between layers. The slab's free faces can set its gap. The melt's height is fixed by an assumed volume for each oxide, which the added thickness mostly repeats.", "note": "This is one small glass. Its step scatters from glass to glass by 0.6 to 1.2 V, depending on the layer, so only the mean of many is a prediction. A state's shares are as our DFT code divides it among the atoms, and another division would give other shares.", "caution": "Some of these results are doubtful; see the notes after them.", "zero_of_the_shifts": "The blank only adds HfO₂ to HfO₂, which should shift nothing, yet its vacuum step lies 0.26 ± 0.05 V from that of the stack with no layer, for an unknown cause. So the zero of these shifts is unsure by about that much, and those from the blank were mostly more negative than the measured ones.", "threshold_shift_of_all_cells_V": {"mean": -0.612, "standard_error": 0.08, "cells": 127, "mean_from_the_stack_with_no_layer": -0.344}, "r2SCAN": {"vacuum_step_hafnia_less_silica_eV": -1.317, "slab_gap_eV": 4.331, "highest_filled_state_shares": {"O": 0.95, "Si": 0.01, "Hf": 0.03, "Sm": 0.02}, "lowest_empty_state_shares": {"O": 0.48, "Si": 0.01, "Hf": 0.43, "Sm": 0.09}, "threshold_shift_V": -0.363, "largest_force_left_eV_per_angstrom": 0.231, "dopants": {"Sm": {"effective_coordination_number": 5.72, "oxygen_bond_angstrom": 2.35, "share_of_its_oxygens_on_Si": 0.32, "share_of_its_oxygens_on_Hf": 0.77}}, "Si_O_Si_bridges": 41, "oxygens_on_one_Si": 14, "O_O_bonds": 0}, "structure_from_the_learned_potentials": {"cell_angstrom": [10.5, 10.5, 29.0], "elements": "O O Si O O Si O Si Si O O O Si O O O O O O O O O O Si O O O O O Si Si O Si Si O O O O Si O O O O Si Si O Si Si Si O O Si Si O Si O O O Si O O O Si O Si O O Si O O O Si O O Hf O O O Hf O Hf O O O O O O Hf O O Hf O O O O O Hf O Hf O Hf O Hf O Hf Hf O Hf Hf Hf O Hf O O Hf O O Hf O Hf O Hf O O O O O O O O Hf Hf O Hf O O O O Hf O Hf O O O O Sm O O O O Sm Sm Sm O Sm Sm O O Sm Sm O O O O", "tags": "10111001000001111011110001100110010111100010001010000010110100100001101012122121121112211211112112221122221222212121212211221221111211122221121211111111111111111111", "positions_angstrom": [[6.823, 6.633, 10.928], [4.267, 9.809, 8.672], [2.613, 0.854, 11.945], [2.957, 6.051, 13.782], [1.234, 1.634, 12.327], [1.011, 0.326, 6.625], [6.202, 9.382, 6.752], [6.426, 10.344, 11.443], [4.406, 6.244, 7.093], [1.91, 1.123, 5.523], [3.037, 5.492, 7.484], [6.726, 3.792, 5.064], [10.164, 8.204, 6.512], [1.052, 6.321, 9.938], [10.186, 3.291, 13.793], [6.63, 6.884, 15.095], [7.999, 2.875, 11.687], [7.624, 4.59, 7.482], [2.673, 8.725, 10.179], [6.762, 0.304, 12.936], [3.866, 1.58, 12.701], [2.671, 0.805, 10.292], [8.337, 10.475, 7.742], [10.288, 6.881, 9.053], [7.386, 8.302, 8.79], [1.936, 3.972, 9.246], [7.547, 9.091, 11.297], [5.408, 3.419, 7.346], [9.9, 5.67, 8.047], [3.616, 8.844, 11.53], [2.573, 0.882, 16.947], [10.489, 1.35, 7.33], [3.357, 1.663, 6.05], [1.778, 4.977, 10.515], [8.288, 2.269, 6.41], [2.328, 3.407, 13.886], [3.216, 5.289, 11.208], [2.4, 8.06, 19.545], [7.692, 7.778, 10.278], [9.252, 4.658, 5.56], [2.946, 2.609, 7.331], [0.332, 9.541, 5.899], [4.182, 7.486, 12.14], [2.288, 4.052, 7.659], [7.985, 3.82, 6.092], [8.599, 2.178, 9.046], [7.493, 2.404, 10.222], [4.647, 9.438, 7.131], [2.777, 10.068, 9.227], [0.233, 6.815, 5.877], [1.908, 10.267, 7.849], [6.268, 4.406, 8.335], [8.918, 1.454, 7.648], [4.84, 5.424, 5.728], [2.656, 5.746, 15.333], [10.433, 8.205, 8.126], [4.97, 9.706, 11.241], [6.556, 3.711, 9.772], [7.622, 9.087, 7.405], [9.227, 7.239, 10.22], [4.16, 0.255, 6.278], [5.475, 5.844, 8.302], [1.061, 3.152, 12.927], [4.175, 7.852, 6.884], [10.364, 5.351, 6.515], [8.543, 8.26, 6.352], [1.026, 4.237, 6.658], [3.953, 5.916, 12.529], [2.676, 9.799, 12.482], [4.233, 2.712, 5.134], [6.664, 1.014, 10.343], [5.255, 3.833, 5.749], [7.435, 8.16, 18.911], [6.471, 0.835, 23.876], [6.425, 2.458, 19.732], [6.474, 4.335, 23.886], [1.22, 0.833, 23.876], [2.644, 4.117, 19.875], [2.515, 9.576, 23.507], [6.643, 9.566, 15.524], [9.566, 4.404, 18.489], [9.241, 2.583, 22.117], [5.295, 0.836, 20.296], [10.29, 9.835, 18.229], [7.29, 0.526, 18.813], [8.912, 7.835, 23.928], [6.519, 6.082, 21.924], [6.446, 6.191, 19.635], [5.565, 4.34, 20.075], [6.516, 9.585, 21.919], [1.727, 5.99, 19.845], [2.423, 0.776, 20.15], [0.46, 5.951, 18.299], [1.299, 0.854, 15.989], [6.52, 2.592, 21.922], [0.117, 2.639, 18.205], [9.236, 1.158, 18.495], [1.268, 6.079, 21.924], [2.518, 2.579, 23.51], [6.472, 7.836, 23.878], [6.146, 9.547, 19.734], [5.989, 6.138, 17.649], [7.767, 9.582, 23.503], [3.988, 9.578, 22.117], [10.354, 0.833, 22.403], [7.768, 2.581, 23.507], [8.776, 4.881, 16.606], [7.768, 6.082, 23.509], [2.516, 6.077, 23.512], [10.353, 7.832, 22.403], [3.661, 7.829, 23.934], [3.528, 7.994, 17.872], [3.666, 4.327, 23.936], [5.265, 7.784, 20.282], [5.102, 7.829, 22.406], [3.901, 1.109, 15.938], [3.99, 6.08, 22.124], [9.651, 5.094, 14.781], [1.219, 7.829, 23.879], [10.357, 4.332, 22.407], [0.152, 4.321, 20.293], [4.006, 2.489, 14.438], [8.912, 0.83, 23.928], [9.239, 9.583, 22.111], [8.284, 2.9, 19.233], [3.66, 0.824, 23.93], [1.27, 2.589, 21.923], [2.587, 9.919, 17.753], [5.738, 2.757, 17.868], [3.81, 4.544, 15.83], [1.298, 9.742, 19.775], [5.107, 4.332, 22.41], [3.424, 6.113, 18.634], [1.489, 2.48, 19.797], [0.064, 7.917, 20.339], [3.992, 2.582, 22.123], [1.266, 9.58, 21.92], [8.916, 4.33, 23.93], [5.102, 0.83, 22.404], [2.994, 7.127, 16.18], [6.839, 7.989, 16.716], [1.223, 4.332, 23.885], [8.836, 8.18, 16.412], [9.24, 6.082, 22.12], [9.164, 10.277, 13.985], [8.166, 1.87, 13.759], [5.266, 9.131, 17.849], [8.903, 6.449, 13.515], [8.335, 5.764, 19.346], [1.066, 5.414, 15.432], [6.207, 0.916, 16.587], [7.379, 5.075, 12.275], [7.769, 8.672, 13.742], [7.843, 4.121, 14.237], [6.369, 4.821, 15.682], [3.967, 4.072, 18.129], [5.267, 5.067, 12.992], [2.707, 2.182, 17.952], [9.524, 7.646, 18.509], [10.1, 10.087, 15.858], [10.355, 0.906, 20.265], [8.61, 1.122, 16.519], [5.981, 2.478, 14.941], [0.915, 4.223, 11.684]]}, "structure_after_r2SCAN": {"cell_angstrom": [10.5, 10.5, 29.0], "elements": "O O Si O O Si O Si Si O O O Si O O O O O O O O O O Si O O O O O Si Si O Si Si O O O O Si O O O O Si Si O Si Si Si O O Si Si O Si O O O Si O O O Si O Si O O Si O O O Si O O Hf O O O Hf O Hf O O O O O O Hf O O Hf O O O O O Hf O Hf O Hf O Hf O Hf Hf O Hf Hf Hf O Hf O O Hf O O Hf O Hf O Hf O O O O O O O O Hf Hf O Hf O O O O Hf O Hf O O O O Sm O O O O Sm Sm Sm O Sm Sm O O Sm Sm O O O O", "tags": "10111001000001111011110001100110010111100010001010000010110100100001101012122121121112211211112112221122221222212121212211221221111211122221121211111111111111111111", "positions_angstrom": [[6.793, 6.873, 11.1], [4.267, 9.809, 8.672], [2.543, 0.936, 11.865], [2.523, 6.24, 13.576], [1.113, 1.633, 12.255], [1.011, 0.326, 6.625], [6.202, 9.382, 6.752], [6.406, 10.395, 11.353], [4.406, 6.244, 7.093], [1.91, 1.123, 5.523], [3.037, 5.492, 7.484], [6.726, 3.792, 5.064], [10.164, 8.204, 6.512], [1.057, 6.352, 9.9], [9.98, 3.334, 13.67], [6.266, 6.89, 14.977], [7.947, 2.854, 11.663], [7.624, 4.59, 7.482], [2.644, 8.75, 10.179], [6.628, 0.361, 12.852], [3.752, 1.819, 12.481], [2.611, 0.833, 10.225], [8.337, 10.475, 7.742], [10.288, 6.881, 9.053], [7.386, 8.302, 8.79], [1.866, 3.938, 9.208], [7.646, 9.277, 11.18], [5.408, 3.419, 7.346], [9.9, 5.67, 8.047], [3.612, 8.867, 11.511], [2.085, 1.322, 16.546], [10.489, 1.35, 7.33], [3.357, 1.663, 6.05], [1.642, 4.943, 10.449], [8.288, 2.269, 6.41], [2.082, 3.608, 13.659], [3.065, 5.242, 11.148], [1.786, 8.43, 19.196], [7.719, 7.879, 10.3], [9.252, 4.658, 5.56], [2.946, 2.609, 7.331], [0.332, 9.541, 5.899], [4.1, 7.453, 12.096], [2.288, 4.052, 7.659], [7.985, 3.82, 6.092], [8.599, 2.178, 9.046], [7.474, 2.406, 10.201], [4.647, 9.438, 7.131], [2.769, 10.073, 9.213], [0.233, 6.815, 5.877], [1.908, 10.267, 7.849], [6.268, 4.406, 8.335], [8.918, 1.454, 7.648], [4.84, 5.424, 5.728], [2.324, 5.956, 15.152], [10.433, 8.205, 8.126], [5.01, 9.62, 11.172], [6.558, 3.762, 9.787], [7.622, 9.087, 7.405], [9.201, 7.212, 10.208], [4.16, 0.255, 6.278], [5.475, 5.844, 8.302], [0.823, 3.169, 12.779], [4.175, 7.852, 6.884], [10.364, 5.351, 6.515], [8.543, 8.26, 6.352], [1.026, 4.237, 6.658], [3.656, 5.934, 12.485], [2.737, 9.902, 12.448], [4.233, 2.712, 5.134], [6.552, 1.074, 10.242], [5.255, 3.833, 5.749], [6.859, 8.353, 18.765], [5.914, 1.088, 23.719], [5.926, 2.709, 19.555], [5.917, 4.588, 23.729], [0.662, 1.086, 23.72], [2.1, 4.388, 19.707], [1.958, 9.829, 23.351], [6.066, 9.611, 15.302], [9.083, 4.585, 18.438], [8.684, 2.836, 21.96], [4.782, 1.094, 20.116], [9.79, 10.048, 18.076], [6.787, 0.729, 18.63], [8.355, 8.088, 23.772], [5.962, 6.335, 21.767], [5.904, 6.448, 19.518], [5.035, 4.572, 19.935], [5.958, 9.838, 21.762], [1.236, 6.277, 19.68], [1.9, 0.965, 19.883], [-0.008, 6.133, 18.162], [0.749, 1.441, 15.673], [5.963, 2.845, 21.765], [-0.379, 2.845, 18.049], [8.719, 1.354, 18.222], [0.71, 6.332, 21.767], [1.96, 2.832, 23.353], [5.914, 8.089, 23.721], [5.605, 9.79, 19.571], [5.463, 6.322, 17.549], [7.21, 9.835, 23.346], [3.43, 9.831, 21.96], [9.796, 1.086, 22.246], [7.211, 2.834, 23.35], [8.445, 5.07, 16.523], [7.211, 6.335, 23.352], [1.959, 6.33, 23.355], [9.796, 8.085, 22.246], [3.104, 8.082, 23.778], [2.966, 8.353, 17.597], [3.108, 4.58, 23.779], [4.709, 8.051, 20.149], [4.544, 8.082, 22.25], [3.428, 1.616, 15.604], [3.433, 6.333, 21.967], [9.414, 5.104, 14.695], [0.662, 8.082, 23.722], [9.799, 4.586, 22.25], [-0.369, 4.555, 20.17], [3.892, 2.974, 14.063], [8.355, 1.083, 23.771], [8.682, 9.836, 21.954], [7.796, 3.075, 19.076], [3.103, 1.077, 23.773], [0.713, 2.842, 21.766], [2.077, 10.209, 17.054], [5.375, 3.089, 17.657], [3.48, 4.824, 15.617], [0.653, 9.995, 19.706], [4.55, 4.585, 22.254], [2.896, 6.467, 18.47], [0.995, 2.703, 19.614], [-0.458, 8.133, 20.204], [3.435, 2.835, 21.966], [0.709, 9.833, 21.764], [8.358, 4.583, 23.773], [4.544, 1.083, 22.248], [2.602, 7.391, 15.916], [6.299, 8.102, 16.517], [0.666, 4.585, 23.728], [8.286, 8.343, 16.192], [8.683, 6.335, 21.963], [9.043, 10.208, 13.933], [8.035, 1.826, 13.874], [4.726, 9.381, 17.694], [8.733, 6.45, 13.454], [7.777, 5.932, 19.215], [0.778, 5.542, 15.372], [5.617, 1.006, 16.398], [7.108, 5.012, 12.219], [7.553, 8.601, 13.69], [7.644, 4.166, 14.205], [6.18, 4.789, 15.791], [3.484, 4.379, 17.916], [4.816, 4.891, 13.048], [2.216, 2.43, 17.756], [8.975, 7.808, 18.312], [10.144, 10.067, 15.736], [9.809, 1.155, 20.104], [8.201, 1.258, 16.277], [5.763, 2.589, 14.8], [0.662, 4.195, 11.503]]}, "notes_on_the_results": {"known_limit": "Where our DFT code holds a lanthanide's 4f shell in the core, it uses pslibrary's PAW files with an added f projector. That projector was set by agreement with VASP, so a repeat in VASP isn't wholly independent. "}, "run_times": ["melt and quench of 2 cells with the learned potential PET-MAD, 64 runs (164 atoms): 2,172 to 5,386 s each on 4 vCPUs (AMD EPYC, Intel Xeon).", "r²SCAN relaxation in our DFT code, 128 runs (164 atoms): 154 to 1,190 s each on 16 vCPUs (AMD EPYC, Intel Xeon).", "HSE06 single point in our DFT code, 4 runs (164 atoms): 457 to 624 s each on 16 vCPUs (AMD EPYC)."]}